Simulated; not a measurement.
{"formula": "Tl2CoGeO6", "space_group": "R3", "property": "relaxed structure and formation energy", "method": {"name": "r²SCAN+U (U = 2.3 eV on Co)", "program": "our DFT code", "known_error": "On oxides and halides with a U in our tests, it missed measured formation enthalpies by 0.03 eV per atom and volumes by 1% on average. Its competing phases and elements may have used any of our builds. Put on one zero, their energies agreed within 0.13 meV per atom in nine of ten, but about one magnetic run in fifty ended in another state."}, "notes": ["A learned potential took the relaxation's first steps, and DFT finished it. No distortion of lower symmetry was looked for, except any that an order of spins or orbitals brings, so the crystal may be unstable against one.", "The values with spin–orbit coupling rest on a further run, with no atom moved and the spins started along c. All the others leave it out. In our tests on six compounds, our DFT code and VASP differed by 0.01 eV per atom on average in the coupling's effect on the formation energy.", "The hull is built from a list of measured and predicted phases of these elements, in the same method. Most of those were relaxed by a learned potential and then loosely by DFT, which in a few left the potential's cell as it was.", "The energies of the metals with a U, and of O₂, F₂ and Cl₂, each have a shift that is fitted to measured formation enthalpies.", "A label such as Tl1 counts that element's sites, in the structure's order.", "The formation energy is relative to hcp Tl, Co's fitted energy, diamond Ge and O₂'s fitted energy.", "Our list of phases has no other structure of this formula, so none was compared.", "Its gap is called direct or indirect in the zone of the magnetic cell, which is twice as large as the crystal's primitive cell and folds its bands.", "In our tests on oxides, the gap in r²SCAN with a U missed measured ones by 0.5 eV on average, and was about as often too wide as too narrow.", "r²SCAN+U can choose the wrong magnetic order, or give one to a crystal that really has none."], "caution": "Some of these results are doubtful; see the notes after them.", "structure": {"cell": {"a": 5.396, "c": 13.636}, "sites": [["Tl", "3a", 0, 0, 0], ["Tl", "3a", 0, 0, 0.4994], ["Co", "3a", 0, 0, 0.2334], ["Ge", "3a", 0, 0, 0.7291], ["O", "9b", 0.0113, 0.4011, 0.4689], ["O", "9b", 0.0755, 0.7107, 0.308]], "relaxed_in": "r²SCAN+U (U = 2.3 eV on Co)", "before_relaxation": {"source": "a calculated one from the Alexandria database", "space_group": "R3", "cell": {"a": 5.459, "c": 13.931}, "sites": [["Tl", "3a", 0, 0, 0], ["Tl", "3a", 0, 0, 0.4982], ["Co", "3a", 0, 0, 0.2299], ["Ge", "3a", 0, 0, 0.7246], ["O", "9b", 0.0084, 0.3999, 0.4633], ["O", "9b", 0.075, 0.7114, 0.3025]]}}, "values": {"formation_energy_eV_per_atom": -1.246, "energy_above_hull_meV_per_atom": 47, "band_gap_eV": 0.32, "gap_is_direct": true, "least_direct_gap_eV": 0.32, "density_g_per_cm3": 9.22, "volume_Å3_per_atom": 11.46, "magnetic_order": "antiferromagnetic", "kind_of_order_is_decided_in_this_method": true, "net_moment_μB_per_formula_unit": 0.0, "formation_energy_with_spin_orbit_eV_per_atom": -1.228, "band_gap_with_spin_orbit_eV": 0.33, "dimensions_of_bonding": 3, "is_polar": true, "nearest_neighbours_Å": {"Ge–O": 1.89, "Co–O": 2.07, "Tl–O": 2.15}, "neighbours": {"Tl1": "6 O (3 at 2.15 and 3 at 2.52 Å)", "Tl2": "6 O (3 at 2.17 and 3 at 2.46 Å)", "Co": "6 O (3 at 2.07 and 3 at 2.17 Å) [CoO₆ octahedron, angles 86 to 98°]", "Ge": "6 O (3 at 1.89 and 3 at 1.94 Å) [GeO₆ octahedron, angles 86 to 95°]", "O1": "1 Ge at 1.89 Å, 1 Co at 2.17 Å and 2 Tl at 2.17 and 2.52 Å", "O2": "1 Ge at 1.94 Å, 1 Co at 2.07 Å and 2 Tl at 2.15 and 2.46 Å"}, "shortest_distances_of_other_pairs_Å": {"Tl–Ge": 3.13, "Tl–Co": 3.18, "Co–Ge": 3.82, "Tl–Tl": 3.85}, "lowest_mixture_of_other_formulas": [{"formula": "Tl2Ge2O7", "space_group": "Fd-3m", "share_of_atoms": 0.435, "formation_energy_eV_per_atom": -1.446, "structure_is_from": "the Materials Project"}, {"formula": "Co3O4", "space_group": "Fd-3m", "share_of_atoms": 0.233, "formation_energy_eV_per_atom": -1.309, "structure_is_from": "the Materials Project"}, {"formula": "Tl2O3", "space_group": "Ia-3", "share_of_atoms": 0.219, "formation_energy_eV_per_atom": -0.872, "structure_is_from": "the Materials Project"}, {"formula": "Tl8Ge5O14", "space_group": "R-3c", "share_of_atoms": 0.113, "formation_energy_eV_per_atom": -1.482, "structure_is_from": "the Materials Project"}], "energy_above_that_mixture_meV_per_atom": 47}, "notes_on_the_results": {"notes": ["Through its 6 O, Tl1 shares a face with 1 Co, edges with 3 Ge, and corners with 6 Tl (Tl–O–Tl 110 to 113°) and 3 Co. Through its 6 O, Tl2 shares a face with 1 Ge, edges with 3 Co, and corners with 6 Tl (Tl–O–Tl 110 to 113°) and 3 Ge. Through its 6 O, Co shares a face with 1 Tl, edges with 3 Tl, and corners with 3 Tl and 6 Ge. Through its 6 O, Ge shares a face with 1 Tl, edges with 3 Tl, and corners with 3 Tl and 6 Co.", "Occupations of the d shells' natural orbitals, out of 1 for each spin, with U = 2.3 eV on Co: Co, majority 1.00 × 3, 0.99 × 2 and minority 0.99 × 2, 0.11 × 2, 0.04.", "The electrons with a U may settle in several states, and this is the lowest that a search found in this cell.", "Spin–orbit coupling changes the gap by at most a third, and on average narrows the direct gaps by under a third of the least one, so the bands are taken not to be inverted by it."]}, "run_times": {"relaxation_and_ground_state": ["The learned potential PET-OMat, first guess at the structure, which DFT may not use (10 atoms): 7 s on 4 vCPUs (AMD EPYC).", "Our DFT code, r²SCAN+U single point, 10 runs: from 10 s (10 atoms, 162 k-points, light settings) to 43 s (20 atoms, 24 k-points, spin-polarised, light settings) on 4 vCPUs (Intel Xeon), summing to 4.3 min.", "Our DFT code, r²SCAN+U single point, 4 runs (spin-polarised): from 7 s (10 atoms, 400 k-points) to 59 s (20 atoms, 200 k-points) on 16 vCPUs, summing to 1.7 min.", "Our DFT code, r²SCAN+U search for the lowest filling of the orbitals, 2 runs (spin-polarised, light settings): 45 s (10 atoms, 3×3×3 k-mesh) and 46 s (20 atoms, 12 k-points) on 4 vCPUs (Intel Xeon).", "Our DFT code, r²SCAN+U relaxation (10 atoms, 162 k-points, spin-polarised, 7 steps): 9 s on 16 vCPUs (AMD EPYC).", "Our DFT code, r²SCAN+U single point with band energies, 4 runs (20 atoms, spin-polarised): from 26 s (60 k-points, bands at 12 k-points) to 5.6 min (200 k-points, bands at 274 k-points) on 16 vCPUs (Intel Xeon), summing to 8.1 min.", "Our DFT code, r²SCAN+U+SOC single point with band energies, 2 runs (20 atoms, 60 k-points): 1.8 min (bands at 12 k-points) and 2.1 min (with a search for the band edges over many further k-points) on 16 vCPUs (Intel Xeon).", "Together these used 4.1 vCPU-hours."]}}